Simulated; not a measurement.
{"material": "amorphous Ga₅₁In₃₀Al₁₁Sn₈ oxide", "family": "amorphous oxide semiconductors", "design": {"base": "Ga", "second": "Sn", "second_percent": 8, "third": "Al", "third_percent": 11, "fourth": "In", "fourth_percent": 30}, "nominal_atomic_percent": {"Al": 4.33, "Ga": 20.08, "In": 11.81, "O": 60.63, "Sn": 3.15}, "method": "One cell of this glass, which learned potentials quenched from the melt and DFT then relaxed. One cell's values scatter about the glass's. Springs kept the hot anions from pairing. So fast a quench leaves more disorder than a real glass has, and the composition may really crystallise or unmix. VASP then calculated the cells in r²SCAN+rVV10 at one k-point, without spin. A cell counts as relaxed if no force is over 0.15 eV/Å. A learned potential proposes how the ions follow a strain or a field, and directions in which it slides are pinned. That can leave one cell's modulus a fifth too high. The moduli are Voigt's averages, an upper bound. Neighbours are counted within 1.32 times the cation's usual distance to its three nearest anions, and their means are over the cations. The mean bond length averages each kind of bond's median. The formation energy is from the elements' crystals and molecules, whose runs had their own cutoff and k-meshes, with no correction. The electrons' responses are plain r²SCAN's. The spectrum is of independent electrons on a finer mesh, with the empty bands raised by HSE06's shift. Tauc's line is fitted where α is 30,000 to 200,000 per cm, and no gap is given where it ends well below the cells' lowest transitions. The index is at 633 nm, from ε∞ in a finite field, with that spectrum's dispersion.", "check_against_measurements": {"summary": "Against measurements on dense films and bulk glasses of oxides and oxynitrides, this method's mean error, and its root-mean-square error in a change, were: density 1% low and 5% (45 cases); Young's modulus 18% low and 21% (29 cases); index 1% high and 3% (34 cases); dielectric constant κ 3% low and 37% (76 cases); Tauc gap 13% low and 23% (31 cases, and 1 with no value). Over amorphous materials of all sorts, they were 1% high and 2% for 50 bond lengths, and 1% high and 13% for 53 coordination numbers. No formation energy or thermal conductivity was compared.", "properties": {"density": {"bar": "met", "least_change_taken_as_resolved": "12%"}, "Young's modulus": {"bar": "missed, with an error in a change of 21% (23% among films), against a bar of 11% and 64% for predicting no change", "least_change_taken_as_resolved": "26%"}, "refractive index": {"bar": "missed, with an error in a change of 4.1% among films, against a bar of 3.5% and 19% for predicting no change", "least_change_taken_as_resolved": "7%"}, "dielectric constant κ": {"bar": "missed, with an error in a change of 37% (45% among films), against a bar of 15% and 90% for predicting no change", "least_change_taken_as_resolved": "57%"}, "mean bond length": {"bar": "missed, with an error in a change of 2.7% among films, against a bar of 2% and 22% for predicting no change", "least_change_taken_as_resolved": "4%"}, "mean coordination number": {"bar": "missed, with an error in a change of 13% (15% among films), against a bar of 10% and 69% for predicting no change", "least_change_taken_as_resolved": "17%"}}}, "atoms_in_the_cell": {"Al": 4, "Ga": 20, "In": 12, "O": 62, "Sn": 4}, "density_g_per_cm3": 5.84, "youngs_modulus_gpa": 123.803, "mean_coordination": 5.225, "mean_bond_length_angstrom": 2.018, "formation_energy_ev_per_atom": -2.027, "bulk_modulus_gpa": 106.168, "shear_modulus_gpa": 47.41, "failures": [], "structure_from_the_learned_potential": {"cubic_cell_side_angstrom": 10.772, "positions_angstrom": {"Al": [[0.945, 5.195, 6.381], [0.284, 6.179, 9.487], [2.159, 10.768, 5.466], [9.847, 6.026, 3.882]], "Ga": [[5.274, 8.18, 9.489], [8.803, 6.816, 0.649], [2.162, 8.837, 0.249], [1.295, 3.531, 4.056], [9.552, 3.274, 5.534], [4.308, 2.72, 9.1], [5.881, 2.325, 1.273], [8.434, 6.118, 7.841], [9.984, 9.398, 10.034], [2.436, 7.163, 7.445], [5.094, 0.606, 6.584], [2.264, 8.652, 3.488], [10.076, 0.716, 7.365], [4.058, 4.168, 2.245], [10.568, 1.771, 2.274], [6.724, 4.561, 10.037], [1.834, 2.644, 10.585], [8.253, 3.964, 2.111], [3.335, 5.796, 10.226], [3.785, 5.891, 4.708]], "In": [[3.544, 2.919, 5.692], [5.597, 5.997, 7.39], [1.122, 6.083, 1.634], [5.361, 6.894, 1.944], [6.989, 0.999, 4.13], [10.48, 8.645, 6.19], [2.263, 10.491, 8.421], [10.087, 9.183, 2.851], [7.332, 2.734, 7.592], [6.621, 4.375, 4.692], [2.687, 0.905, 2.571], [7.629, 9.612, 7.369]], "O": [[9.898, 7.722, 4.417], [9.685, 5.147, 8.751], [1.09, 0.525, 6.9], [7.404, 5.054, 6.65], [3.935, 1.919, 7.48], [10.408, 2.625, 3.99], [6.255, 10.105, 5.484], [2.974, 1.232, 9.915], [8.24, 10.413, 3.141], [3.562, 10.253, 6.547], [8.338, 4.988, 0.531], [1.514, 3.623, 5.958], [5.224, 1.744, 5.061], [1.356, 8.264, 1.948], [1.827, 7.02, 10.346], [7.881, 3.1, 9.583], [8.882, 7.776, 7.263], [2.257, 1.557, 4.518], [3.66, 9.32, 9.613], [6.604, 0.769, 7.645], [0.5, 0.132, 2.491], [1.154, 5.885, 7.98], [3.228, 10.087, 1.29], [3.061, 4.173, 3.869], [1.155, 9.419, 4.768], [9.514, 2.462, 7.212], [3.577, 7.378, 3.499], [4.776, 4.638, 5.843], [8.353, 5.051, 3.581], [6.962, 2.796, 2.769], [9.891, 7.474, 10.034], [4.738, 6.952, 10.766], [4.968, 7.156, 5.641], [7.263, 7.537, 1.223], [0.404, 4.912, 0.016], [5.635, 3.932, 8.521], [9.377, 2.729, 1.29], [1.468, 2.517, 1.689], [6.127, 9.524, 10.548], [4.133, 2.36, 1.968], [2.219, 6.337, 5.749], [5.486, 1.753, 10.252], [0.59, 5.157, 3.403], [9.239, 10.37, 6.114], [9.254, 10.428, 8.722], [3.434, 10.056, 3.991], [5.959, 0.462, 1.736], [3.853, 6.566, 8.438], [10.085, 5.113, 5.643], [5.28, 5.295, 3.275], [3.063, 3.924, 9.871], [1.385, 8.622, 7.538], [7.752, 2.698, 5.35], [7.008, 6.161, 9.118], [0.302, 2.274, 9.686], [9.906, 6.812, 2.11], [9.127, 9.494, 0.895], [3.118, 5.454, 1.354], [0.974, 9.869, 10.093], [5.726, 4.19, 0.786], [6.039, 8.337, 7.87], [5.849, 8.686, 2.912]], "Sn": [[9.712, 3.611, 10.139], [4.95, 8.864, 4.669], [4.588, 0.054, 0.018], [7.185, 9.582, 1.578]]}}, "structure_relaxed_by_dft": {"cubic_cell_side_angstrom": 10.732, "positions_angstrom": {"Al": [[0.928, 5.18, 6.341], [0.28, 6.144, 9.45], [2.165, 10.724, 5.405], [9.794, 5.998, 3.882]], "Ga": [[5.308, 8.122, 9.445], [8.745, 6.813, 0.662], [2.164, 8.778, 0.226], [1.293, 3.462, 3.99], [9.532, 3.273, 5.521], [4.3, 2.701, 9.071], [5.871, 2.296, 1.254], [8.405, 6.129, 7.821], [9.945, 9.362, 9.998], [2.438, 7.148, 7.405], [5.108, 0.631, 6.576], [2.263, 8.607, 3.439], [10.079, 0.748, 7.35], [4.067, 4.143, 2.219], [10.496, 1.725, 2.264], [6.695, 4.571, 10.013], [1.822, 2.653, 10.568], [8.216, 3.952, 2.104], [3.327, 5.769, 10.182], [3.74, 5.86, 4.665]], "In": [[3.509, 2.907, 5.679], [5.567, 5.99, 7.336], [1.111, 6.043, 1.639], [5.275, 6.928, 2.0], [7.012, 1.011, 4.141], [10.455, 8.63, 6.162], [2.271, 10.473, 8.397], [10.066, 9.127, 2.841], [7.313, 2.743, 7.575], [6.577, 4.345, 4.677], [2.68, 0.874, 2.514], [7.627, 9.611, 7.352]], "O": [[9.837, 7.694, 4.414], [9.637, 5.114, 8.72], [1.14, 0.541, 6.854], [7.372, 5.077, 6.616], [3.88, 1.861, 7.467], [10.339, 2.564, 3.978], [6.311, 10.106, 5.488], [2.969, 1.226, 9.925], [8.252, 10.408, 3.125], [3.624, 10.161, 6.426], [8.294, 4.977, 0.528], [1.482, 3.6, 5.924], [5.214, 1.768, 5.045], [1.322, 8.223, 1.914], [1.812, 6.983, 10.285], [7.832, 3.083, 9.563], [8.875, 7.791, 7.267], [2.245, 1.553, 4.469], [3.685, 9.293, 9.519], [6.591, 0.786, 7.669], [0.518, 0.1, 2.436], [1.134, 5.88, 7.934], [3.259, 9.976, 1.272], [3.056, 4.14, 3.843], [1.154, 9.376, 4.73], [9.502, 2.493, 7.22], [3.52, 7.29, 3.41], [4.737, 4.626, 5.833], [8.311, 5.019, 3.588], [6.923, 2.778, 2.771], [9.846, 7.434, 9.992], [4.691, 6.967, 0.031], [4.854, 7.165, 5.637], [7.202, 7.494, 1.301], [0.415, 4.859, 0.008], [5.609, 3.935, 8.48], [9.312, 2.69, 1.271], [1.44, 2.528, 1.721], [6.152, 9.467, 10.511], [4.102, 2.327, 1.915], [2.178, 6.327, 5.7], [5.502, 1.725, 10.188], [0.566, 5.103, 3.396], [9.233, 10.372, 6.083], [9.228, 10.426, 8.701], [3.411, 10.031, 3.933], [5.928, 0.439, 1.733], [3.847, 6.53, 8.411], [10.023, 5.12, 5.632], [5.269, 5.277, 3.272], [3.039, 3.907, 9.797], [1.412, 8.628, 7.491], [7.726, 2.69, 5.359], [6.96, 6.191, 9.106], [0.304, 2.227, 9.644], [9.86, 6.767, 2.117], [9.074, 9.405, 0.9], [3.082, 5.399, 1.331], [0.98, 9.838, 10.045], [5.671, 4.166, 0.781], [6.03, 8.322, 7.796], [5.826, 8.685, 3.012]], "Sn": [[9.672, 3.57, 10.091], [4.908, 8.919, 4.768], [4.6, 0.028, 0.001], [7.147, 9.531, 1.624]]}}, "run_times": ["melt and quench on the learned potential PET-MAD-S 1.6 (with VASP's single points, to correct its pressure), 6 runs (99 to 102 atoms): 2,044 to 3,855 s each on 16 vCPUs (AMD EPYC, Intel Xeon).", "r²SCAN+rVV10 relaxation in VASP, 6 runs (99 to 102 atoms): 1,061 to 5,676 s each on 16 vCPUs (AMD EPYC, Intel Xeon).", "r²SCAN response to a field in VASP, 4 runs (99 atoms): 1,681 to 3,403 s each on 16 vCPUs (AMD EPYC, Intel Xeon).", "r²SCAN+rVV10 force constants in VASP, 4 runs (99 atoms): 1,779 to 2,242 s each on 16 vCPUs (AMD EPYC).", "r²SCAN+rVV10 elastic constants in VASP, 6 runs (99 to 102 atoms): 1,831 to 3,496 s each on 16 vCPUs (AMD EPYC, Intel Xeon).", "HSE06 levels in VASP, 4 runs (99 atoms): 189 to 311 s each on 16 vCPUs (Intel Xeon).", "r²SCAN optical spectrum in VASP, 4 runs (99 atoms): 1,258 to 2,095 s each on 16 vCPUs (AMD EPYC, Intel Xeon)."]}